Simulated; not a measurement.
{"material": "CuZn(110) on Al₂O₃(100) (β-gallia structure)", "family": "metal films on oxides and halides", "design": {"metal": "CuZn(110)", "substrate": "theta-Al2O3(100)"}, "interface": "CuZn(110) on Al₂O₃(100) (β-gallia structure)", "metal_structure": "caesium chloride", "model": "A clean film on a clean face, at 0 K. It is strained to a common cell with at least six of its atoms to a layer, and never to a smaller one or a multiple of that, even where the two lattices match, so it usually meets the face at many different sites. The work of adhesion is the work to part them, or twice the metal's surface energy if that is less. The contact angle follows from it by the Young–Dupré equation.", "method": "r²SCAN+rVV10 with PAW at 450 eV, in the DFT code. The learned potential PET-MAD searched for the face's reconstruction and the film's placing, and DFT relaxed the lowest that it found, with the ceramic's lower half held and the film's outer layers rigid. There is no dipole correction. Each material's crystal and surface energy, and an insulator's band edges, were calculated once beforehand, and aren't among this design's timed runs.", "check_against_measurements": {"summary": "The work of adhesion was compared with published wetting, mostly read at second hand (Harding 1970, Ogino 1973, Li 1992, Gladkikh 2015, and others). Nearly all is of liquid drops, whose works were divided by 0.78, the median ratio of the liquids' measured tensions to the calculated surface energies. On 46 pairs, changes were 0.73 J/m² off, against 0.84 for predicting none, but changes of substrate alone were no better than predicting none, and Fe, Co and Ni on silica came out about 1 J/m² too low. So the least change is supported only for a change of metal. A single contact angle, fitted to all pairs, does better, at 0.60. Pairs that reacted in the laboratory were left out, though some are allowed here, such as Ti on MgO. The angle was not scored, and the height and the barrier are unchecked. Three pairs that were found later, on Y₂O₃ and BaTiO₃, were missed by 0.4 to 0.6 J/m², and leave those figures nearly as they are. Only 16 of the listed crystals were compared, so the rest are unchecked, as are films of Sb, Bi and compounds.", "properties": {"work of adhesion": {"bar": "missed, with an error in a change of 0.73 J/m² where at most 0.45 was allowed, and 73% of signs right where 80% were needed", "least_change_taken_as_resolved": "0.8 J/m²"}}, "failed": {"a work of adhesion's change between two substrates": "an error in a change of 0.68 J/m², against a bar of 0.45 and 0.60 for predicting no change"}}, "warnings": ["The film is perfectly ordered, and none of its elements is let gather at a face. Its contact angle is only formal."], "work_of_adhesion_J_per_m2": 0.45, "work_to_part_J_per_m2": 0.45, "work_to_part_before_sides_relax_J_per_m2": 0.47, "work_to_part_by_PET_MAD_J_per_m2": 0.2, "given_back_as_sides_relax_J_per_m2": {"film": 0.01, "ceramic": 0.02}, "contact_angle_degrees": 136, "metal_surface_energy_J_per_m2": 1.61, "ceramic_surface_energy_mean_of_both_faces_J_per_m2": 1.01, "first_layer_above_highest_ceramic_atom_angstrom": 2.89, "first_layer_to_nearest_ceramic_atom": {"Cu–O": {"least_angstrom": 3.36, "mean_angstrom": 3.44, "film_atoms": 4, "film_atoms_near_the_least": 4, "near_means_within_angstrom": 0.35}, "Cu–Al": {"least_angstrom": 3.31, "mean_angstrom": 3.64, "film_atoms": 4, "film_atoms_near_the_least": 2, "near_means_within_angstrom": 0.35}, "Zn–O": {"least_angstrom": 2.71, "mean_angstrom": 2.98, "film_atoms": 4, "film_atoms_near_the_least": 2, "near_means_within_angstrom": 0.35}, "Zn–Al": {"least_angstrom": 3.42, "mean_angstrom": 3.49, "film_atoms": 4, "film_atoms_near_the_least": 4, "near_means_within_angstrom": 0.35}}, "in_the_top_angstrom_of_a_cell_of_the_bare_face": "2 O and 2 Al", "area_angstrom2": 48.9, "film_principal_strains": [0.0601, -0.0346], "angle_as_laid_between_film_shortest_in_plane_bond_and_face_shortest_repeat_degrees": 32.8, "k_mesh": [5, 3, 1], "electron_barrier_with_HSE06_edges_eV": 3.0, "ceramic_HSE06_gap_on_its_mesh_eV": 6.62, "barrier_range_over_the_middle_atoms_eV": 0.23, "barrier_definition": "The bulk's HSE06 conduction edge, lined up on the electrostatic potential at the slab's middle atoms, less the slab's r²SCAN+rVV10 Fermi level. The range is the span of those atoms' line-ups. That span is between single sites of a thin, relaxed slab, and isn't the mean's error. In 173 test designs the innermost atoms alone moved the mean by at most about 0.25 eV.", "bulk_HSE06_and_r2SCAN_edges_seconds_on_16_CPUs": 48, "crystals": ["Al₂O₃ is indexed in C2/m, with a = 11.780 Å, b = 2.905 Å, c = 5.611 Å, β = 104.1°, as DFT relaxed it. It started from the Crystallography Open Database's entry 1200005, which PET-MAD relaxed first.", "CuZn is indexed in Pm-3m, with a = 2.906 Å, as DFT relaxed it. It started from the Crystallography Open Database's entry 9008814, which PET-MAD relaxed first."], "structure_relaxed_by_PET_MAD": {"cell_angstrom": [[0.0, 5.611, 0.0], [-8.714, 0.0, 0.0], [0.0, 0.0, 29.785]], "elements": ["O", "O", "O", "O", "O", "O", "Al", "Al", "Al", "Al", "Al", "Al", "O", "O", "O", "O", "O", "O", "Al", "Al", "Al", "Al", "Al", "Al", "O", "O", "O", "O", "O", "O", "O", "O", "O", "O", "O", "O", "Al", "Al", "Al", "Al", "Al", "Al", "O", "O", "O", "O", "O", "O", "Al", "Al", "Al", "Al", "Al", "Al", "O", "O", "O", "O", "O", "O", "Zn", "Zn", "Zn", "Zn", "Cu", "Cu", "Cu", "Cu", "Zn", "Zn", "Zn", "Zn", "Cu", "Cu", "Cu", "Cu", "Zn", "Zn", "Zn", "Zn", "Cu", "Cu", "Cu", "Cu", "Zn", "Zn", "Zn", "Zn", "Cu", "Cu", "Cu", "Cu"], "positions_angstrom": [[-5.81, 2.686, 5.5], [-2.905, 2.686, 5.5], [0.0, 2.686, 5.5], [-5.81, 0.238, 5.529], [-2.905, 0.238, 5.529], [0.0, 0.238, 5.529], [-4.357, 1.467, 5.748], [-1.452, 1.467, 5.748], [-7.262, 1.467, 5.748], [-5.81, 4.261, 6.349], [-2.905, 4.261, 6.349], [-0.0, 4.261, 6.349], [-4.357, 4.24, 7.364], [-1.453, 4.24, 7.364], [-7.262, 4.24, 7.364], [-4.357, 1.496, 7.562], [-1.453, 1.496, 7.562], [-7.262, 1.496, 7.562], [-5.81, 1.459, 8.522], [-2.905, 1.459, 8.522], [-0.0, 1.459, 8.522], [-4.357, 4.338, 9.262], [-1.452, 4.338, 9.262], [-7.262, 4.338, 9.262], [-5.81, 5.516, 9.298], [-2.905, 5.516, 9.298], [0.0, 5.516, 9.298], [-5.81, 2.982, 9.436], [-2.905, 2.982, 9.436], [0.0, 2.982, 9.436], [-4.361, 4.164, 11.201], [-1.446, 4.165, 11.202], [-7.264, 4.166, 11.204], [-4.36, 1.656, 11.322], [-1.445, 1.654, 11.322], [-7.263, 1.652, 11.323], [-5.811, 2.825, 11.367], [-2.903, 2.823, 11.366], [0.003, 2.826, 11.368], [-4.36, 0.093, 12.085], [-1.441, 0.092, 12.09], [-7.262, 0.092, 12.095], [-5.811, 0.056, 13.077], [-2.902, 0.056, 13.053], [0.006, 0.056, 13.088], [-5.817, 2.919, 13.28], [-2.902, 2.92, 13.268], [0.007, 2.919, 13.286], [-4.355, 2.897, 14.26], [-1.454, 2.897, 14.271], [-7.26, 2.896, 14.287], [-5.792, 0.082, 14.897], [-2.906, 0.082, 14.864], [-0.009, 0.081, 14.914], [-4.348, 1.314, 15.087], [-1.464, 1.313, 15.099], [-7.256, 1.316, 15.143], [-4.346, 4.468, 15.115], [-1.463, 4.468, 15.128], [-7.255, 4.462, 15.171], [-2.784, 1.481, 18.008], [-7.16, 1.477, 17.895], [-2.784, 4.293, 18.001], [-7.159, 4.301, 17.891], [-4.983, 2.886, 18.136], [-0.608, 2.887, 18.153], [-4.984, 0.089, 18.123], [-0.613, 0.087, 18.14], [-4.694, 1.484, 20.176], [-0.332, 1.486, 20.184], [-4.696, 4.295, 20.172], [-0.33, 4.293, 20.18], [-2.527, 2.89, 20.13], [-6.887, 2.888, 20.079], [-2.524, 0.081, 20.147], [-6.887, 0.083, 20.101], [-2.09, 1.486, 22.23], [-6.447, 1.486, 22.23], [-2.09, 4.292, 22.23], [-6.447, 4.292, 22.23], [-4.269, 2.889, 22.23], [0.088, 2.889, 22.23], [-4.269, 0.084, 22.23], [0.088, 0.084, 22.23], [-4.269, 1.486, 24.285], [0.088, 1.486, 24.285], [-4.269, 4.292, 24.285], [0.088, 4.292, 24.285], [-2.09, 2.889, 24.285], [-6.447, 2.889, 24.285], [-2.09, 0.084, 24.285], [-6.447, 0.084, 24.285]]}, "structure_relaxed_by_DFT": {"cell_angstrom": [[0.0, 5.611, 0.0], [-8.714, 0.0, 0.0], [0.0, 0.0, 29.785]], "elements": ["O", "O", "O", "O", "O", "O", "Al", "Al", "Al", "Al", "Al", "Al", "O", "O", "O", "O", "O", "O", "Al", "Al", "Al", "Al", "Al", "Al", "O", "O", "O", "O", "O", "O", "O", "O", "O", "O", "O", "O", "Al", "Al", "Al", "Al", "Al", "Al", "O", "O", "O", "O", "O", "O", "Al", "Al", "Al", "Al", "Al", "Al", "O", "O", "O", "O", "O", "O", "Zn", "Zn", "Zn", "Zn", "Cu", "Cu", "Cu", "Cu", "Zn", "Zn", "Zn", "Zn", "Cu", "Cu", "Cu", "Cu", "Zn", "Zn", "Zn", "Zn", "Cu", "Cu", "Cu", "Cu", "Zn", "Zn", "Zn", "Zn", "Cu", "Cu", "Cu", "Cu"], "positions_angstrom": [[-5.81, 2.686, 5.5], [-2.905, 2.686, 5.5], [0.0, 2.686, 5.5], [-5.81, 0.238, 5.529], [-2.905, 0.238, 5.529], [0.0, 0.238, 5.529], [-4.357, 1.467, 5.748], [-1.452, 1.467, 5.748], [-7.262, 1.467, 5.748], [-5.81, 4.261, 6.349], [-2.905, 4.261, 6.349], [-0.0, 4.261, 6.349], [-4.357, 4.24, 7.364], [-1.453, 4.24, 7.364], [-7.262, 4.24, 7.364], [-4.357, 1.496, 7.562], [-1.453, 1.496, 7.562], [-7.262, 1.496, 7.562], [-5.81, 1.459, 8.522], [-2.905, 1.459, 8.522], [-0.0, 1.459, 8.522], [-4.357, 4.338, 9.262], [-1.452, 4.338, 9.262], [-7.262, 4.338, 9.262], [-5.81, 5.516, 9.298], [-2.905, 5.516, 9.298], [0.0, 5.516, 9.298], [-5.81, 2.982, 9.436], [-2.905, 2.982, 9.436], [0.0, 2.982, 9.436], [-4.361, 4.164, 11.194], [-1.449, 4.165, 11.194], [-7.263, 4.165, 11.194], [-4.362, 1.65, 11.312], [-1.449, 1.65, 11.312], [-7.263, 1.649, 11.31], [-5.812, 2.822, 11.38], [-2.905, 2.82, 11.379], [0.001, 2.822, 11.38], [-4.363, 0.092, 12.096], [-1.448, 0.092, 12.097], [-7.264, 0.092, 12.097], [-5.816, 0.056, 13.073], [-2.905, 0.056, 13.054], [0.004, 0.056, 13.076], [-5.817, 2.916, 13.266], [-2.905, 2.917, 13.254], [0.006, 2.916, 13.267], [-4.356, 2.897, 14.26], [-1.455, 2.898, 14.262], [-7.262, 2.897, 14.278], [-5.797, 0.082, 14.904], [-2.907, 0.082, 14.877], [-0.015, 0.083, 14.907], [-4.354, 1.313, 15.07], [-1.46, 1.314, 15.075], [-7.262, 1.316, 15.118], [-4.353, 4.469, 15.098], [-1.46, 4.469, 15.103], [-7.262, 4.464, 15.148], [-2.866, 1.482, 17.996], [-7.23, 1.474, 17.866], [-2.864, 4.296, 17.997], [-7.231, 4.303, 17.854], [-5.064, 2.888, 18.143], [-0.683, 2.886, 18.151], [-5.061, 0.084, 18.141], [-0.693, 0.085, 18.148], [-4.704, 1.486, 20.161], [-0.338, 1.483, 20.16], [-4.703, 4.291, 20.159], [-0.34, 4.294, 20.157], [-2.532, 2.888, 20.109], [-6.904, 2.89, 20.049], [-2.533, 0.083, 20.13], [-6.896, 0.081, 20.084], [-2.048, 1.485, 22.194], [-6.406, 1.485, 22.194], [-2.048, 4.291, 22.194], [-6.406, 4.291, 22.194], [-4.227, 2.888, 22.194], [0.13, 2.888, 22.194], [-4.227, 0.082, 22.194], [0.13, 0.082, 22.194], [-4.227, 1.485, 24.249], [0.13, 1.485, 24.249], [-4.227, 4.291, 24.249], [0.13, 4.291, 24.249], [-2.048, 2.888, 24.249], [-6.406, 2.888, 24.249], [-2.048, 0.082, 24.249], [-6.406, 0.082, 24.249]]}, "run_times": ["search of a film's placings with PET-MAD (92 atoms): 41 s on 16 vCPUs (Intel Xeon).", "r²SCAN+rVV10 relaxation of a slab, 5 runs (32 to 92 atoms): 53 to 145 s each on 16 vCPUs (AMD EPYC, Intel Xeon).", "r²SCAN+rVV10 levels of a slab (92 atoms): 46 s on 16 vCPUs (AMD EPYC)."]}